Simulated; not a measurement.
{"series": "Guests put into the same voids of amorphous MoN, in which only the guest changes", "guest": "Ag", "host": "amorphous MoN", "what": "One extra Ag atom, put in turn into each cell's roomiest void and the roomiest that lies 4.5 Å or more from that, and the lowest way that was found out of the place in which it comes to rest. That can be the site of a host atom, which it has pushed away. These are single hops, often uphill or with neighbours moving too, and not a path across the film.", "method": "Plane-wave PAW DFT in our DFT code, in neutral cells at the host's own lattice, with a Gaussian smearing of 0.1 eV and no vibrational terms. r²SCAN relaxed the atoms to about 0.025 eV/Å, and ran climbing-image elastic bands to 0.06, at the one k-point (¼, ¼, ¼) and without the program's default test that a top has only one unstable direction. Its energies are single points with a search for lower electronic states, on a shifted 2×2×2 mesh, with a smooth cutoff centred on 510 eV, and are extrapolated to no smearing. PBEsol and RPBE have the same structures, scaled to the host's volume in that functional, with no relaxation or search of their own, so a very low barrier can come out negative. They start from r²SCAN's state, or for a foreign guest from V to Ni afresh, with a moment on it.", "search": "The learned potential PET-MAD-S 1.6 let the guest fall, up to six times, to any lower state that it found within 2 Å or behind a barrier under 0.3 eV. It then pulled it in up to 16 directions until it rested in a well 2 Å or more away, and relaxed up to six of those paths. r²SCAN ran up to four of the lowest. From r²SCAN's start, another learned potential then made bands to up to 32 points around the guest, and r²SCAN ran up to three of the lowest. Where r²SCAN met a lower start, both searches proposed again from there, for up to six rounds in all. r²SCAN's lowest band from the last start that moves the guest 1.8 Å or more is given, with any that ends in a well preferred. In 4 of the voids a like guest's result pointed to a much lower path or site, so its path, or its whole structure with this guest in its place, was tried too, with more rounds from any lower start. ", "definitions": "The solution energy is the cell's with the guest, less the host's and that of an atom of the guest's element. Where the host relaxed to a lower state once the guest was taken out, that state is the reference (host_settled_by_eV). The barrier is the path's top over its start, and the top over the element is the sum of those two. Any settling of the glass along the path counts in its top and end. Where the guest's resting place includes the chief moves of a still lower state, which the same cell reached once a guest was taken out in another run, that one is the reference (host_settled_in_another_run_by_eV). An element's reference is its crystal, relaxed in each functional: face-centred cubic Ag. A rate is (kT/h) exp(−barrier/kT), with that prefactor assumed, for a guest that is already at the start. It ignores the hop back, and so is no rate of diffusion. Neighbours lie within 0.45 Å of the sum of the two covalent radii. Charges and volumes are Bader's, and are null where the program warned of unstable basins at or beside the guest, and for Be, whose charges proved erratic. Moments are Hirshfeld's, and in a host that is otherwise no magnet a small one on the cell alone may be an artefact. atoms_near lists those within 3.6 Å of the guest, by their x, y and z from it in Å. band is at the one k-point, and gives each image's distance of the guest from its start in Å, and its energy in eV. Of the other bands, an unfinished one was usually stopped as too high, so its top is no saddle, and one to no well ends under 0.05 eV below its top. band's_warnings are the program's own codes. estimated_change_at_a_relaxed_volume_eV comes from the pressures and the bulk modulus, and isn't included in any value.", "lab_check": "This missed its check. It rests on three loose measurements of Cu's activation energy, with a mark of 25% on average. The last probably includes the energy of solution, and our mean top over the element is 58% under it. We found no value that we could use for amorphous Ta–N, Ta–Si–N, Ti–Si–N, W–N or a carbide. In 32 scored cases in metallic glasses the same barrier was on average 53% off, and too low in all. So these single hops' barriers and rates shouldn't be taken for those of long-range diffusion. No solution energy was checked.", "known_errors": "Sites differ, so in nitrides and carbides a case's mean solution energy has a standard error of about 0.24 eV (34% of its typical size), and its mean barrier one of 0.23 eV (18%). In other hosts those are 0.16 eV (26%) and 0.18 eV (16%). A missed path leaves a barrier too high, and a missed site leaves a solution energy too high and usually its barrier too low. A settling of the glass that no run exposed counts as binding, and leaves a solution energy too low. The later rounds of the search lowered the first round's top by over 0.1 eV in 161 of 791 voids. In 5% of hops the motion across the top is chiefly the host's, so the barrier of the guest's own step may differ. In 15 cases, a search twice as hard from another seed moved 90 solution energies by a mean of 0.24 eV (31% of their mean size): 22 down and 14 up by over 0.1 eV, and at worst by 2.0. It moved 88 barriers by a mean of 0.29 eV (22% of their mean size): 22 down and 24 up by over 0.1 eV, and at worst by 2.5. It moved those 15 cases' mean barriers by a mean of 0.16 eV (12% of their mean size). Going from the one k-point to the mesh moved 1309 barriers of voids and vacancies by a mean of 0.05 eV (5% of their mean size), and a 3×3×3 mesh then moved 16 voids' barriers by a mean of 0.02 eV (1% of their mean size). VASP's r²SCAN, on the same structures, differed from 23 barriers by a mean of 0.005 eV (0.5% of their mean size). The test of a top's order left 13 voids' barriers unchanged, 12 of them in metallic glasses. Three more, in trial cells of nitrides, gave no comparison, as the repeat found a lower start. No larger cell was tried.", "the_host": {"cells": "3 periodic cells with no surface, chosen from four or five for a low energy and no strong Bragg peak, though so small a cell can be partly ordered or demixed. Learned potentials quenched them from the melt (NEP89, under 1 GPa, at about 400 K/ps; PET-MAD-S 1.6 at about 200 K/ps), with springs to keep hot anions from pairing. The learned PET-MAD-S 1.6 annealed each briefly and kept whichever of 430 or more local disturbances, swaps of unlike atoms among them, lowered it, and r²SCAN relaxed it to about zero stress. Such a glass can still settle further, and a deposited film can be more porous, less pure or crystalline.", "atoms_in_a_cell": {"Mo": 56, "N": 56}, "in_r²SCAN_without_spin": {"density_g_cm3": 7.95, "one_cell's_rough_bulk_modulus_GPa": 240, "states_at_the_Fermi_level_per_eV_and_atom": 0.39, "mean_Bader_charges_e": {"Mo": 1.4, "N": -1.4}}}, "over_the_voids": {"solution_energy_eV": {"count": 6, "mean": {"r²SCAN": 1.49, "PBEsol": 1.16, "RPBE": 1.73}, "r²SCAN's_range": [0.84], "r²SCAN's_standard_error": 0.25, "methods'_agreement_beyond_0.05_eV": {"on_each_member's_sign": {"agree": 6, "disagree": 0}, "on_each_pair's_order": {"agree": 14, "disagree": 0, "too_close_to_tell": 1}}}, "barrier_eV": {"count": 6, "mean": {"r²SCAN": 1.65, "PBEsol": 1.7, "RPBE": 1.41}, "r²SCAN's_range": [0.28, 2.66], "r²SCAN's_standard_error": 0.36, "methods'_agreement_beyond_0.05_eV": {"on_each_member's_sign": {"agree": 6, "disagree": 0}, "on_each_pair's_order": {"agree": 14, "disagree": 1}}}, "top_over_the_element_eV": {"count": 6, "mean": {"r²SCAN": 3.14, "PBEsol": 2.86, "RPBE": 3.14}, "r²SCAN's_range": [2.01, 4.62], "r²SCAN's_standard_error": 0.39, "methods'_agreement_beyond_0.05_eV": {"on_each_member's_sign": {"agree": 6, "disagree": 0}, "on_each_pair's_order": {"agree": 13, "disagree": 1, "too_close_to_tell": 1}}}}, "voids": [{"cell": 1, "solution_energy_eV": {"r²SCAN": 0.84, "PBEsol": 0.25, "RPBE": 1.07}, "barrier_eV": {"r²SCAN": 1.77, "PBEsol": 1.64, "RPBE": 1.66}, "top_over_the_element_eV": {"r²SCAN": 2.61, "PBEsol": 1.89, "RPBE": 2.72}, "end_over_start_eV": {"r²SCAN": 1.43, "PBEsol": 1.15, "RPBE": 1.31}, "log10_of_the_hop's_rate_per_s": {"100 °C": {"r²SCAN": -11.1, "PBEsol": -9.2, "RPBE": -9.5, "spread": 1.9}, "400 °C": {"r²SCAN": -0.1, "PBEsol": 0.9, "RPBE": 0.8, "spread": 1.0}}, "in_r²SCAN": {"start's_distance_from_the_void_Å": 1.2, "at_the_start": {"neighbours": {"Mo": {"count": 8, "shortest_Å": 2.75, "mean_Å": 2.97}, "N": {"count": 1, "shortest_Å": 2.55, "mean_Å": 2.55}}, "charge_e": -0.15, "volume_Å³": 18.1, "moment_μB": 0.0, "atoms_near": "N -2.46 0.57 -0.32; N -1.03 -0.01 2.47; Mo 1.80 -2.07 0.20; Mo 1.98 2.02 0.52; Mo -0.11 1.19 -2.61; Mo -1.35 -2.56 -0.34; N -1.12 -0.55 -2.67; Mo 0.65 -1.61 -2.45; N 1.79 0.98 2.22; Mo -0.43 -1.96 2.25; Mo -2.68 -0.20 1.44; N 0.30 2.81 1.30; N -1.30 2.45 -1.51; Mo 2.47 0.58 -2.03; N 1.54 2.37 -1.66; N 2.51 -1.36 -1.62; Mo 0.12 3.41 -0.59; N 0.56 -3.31 1.17; N -3.11 -1.76 0.35"}, "host_atoms_displaced_over_1_Å_at_the_start": {"Mo": 1, "N": 3}, "rise_in_the_cell's_pressure_on_insertion_GPa": -0.33, "estimated_change_at_a_relaxed_volume_eV": {"solution_energy": 0.0, "barrier": -0.03}, "at_the_top": {"neighbours": {"Mo": {"count": 6, "shortest_Å": 2.54, "mean_Å": 2.88}}, "charge_e": -0.29, "volume_Å³": 21.9, "moment_μB": 0.0}, "moving_most_across_the_top": "the guest", "at_the_end": {"neighbours": {"Mo": {"count": 8, "shortest_Å": 2.6, "mean_Å": 2.97}, "N": {"count": 2, "shortest_Å": 2.41, "mean_Å": 2.45}}, "charge_e": -0.23, "volume_Å³": 20.2, "moment_μB": 0.0}, "jump_Å": 3.14, "neighbours_left_behind": 5, "other_atoms_that_moved_over_1_Å": ["Mo 1.4", "N 1.2", "Mo 1.1"], "band": [[0.0, 0.0], [0.1, 0.6], [0.2, 0.76], [0.2, 1.35], [0.2, 1.38], [0.2, 1.43], [0.4, 1.05], [1.0, 1.33], [2.0, 1.76], [2.6, 1.58], [3.1, 1.38]], "other_bands'_tops_eV": ["1.84", "2.18 (unfinished)", "2.98 (unfinished)", "3.29 (unfinished)", "3.19 (unfinished)"], "moved_with_spin": false, "rise_in_the_cell's_pressure_from_start_to_top_GPa": 1.53}}, {"cell": 1, "solution_energy_eV": {"r²SCAN": 1.73, "PBEsol": 1.44, "RPBE": 1.84}, "barrier_eV": {"r²SCAN": 0.28, "PBEsol": 0.28, "RPBE": 0.25}, "top_over_the_element_eV": {"r²SCAN": 2.01, "PBEsol": 1.71, "RPBE": 2.09}, "end_over_start_eV": {"r²SCAN": 0.16, "PBEsol": 0.18, "RPBE": 0.23}, "log10_of_the_hop's_rate_per_s": {"100 °C": {"r²SCAN": 9.1, "PBEsol": 9.2, "RPBE": 9.5, "spread": 0.4}, "400 °C": {"r²SCAN": 11.1, "PBEsol": 11.1, "RPBE": 11.3, "spread": 0.2}}, "in_r²SCAN": {"start's_distance_from_the_void_Å": 3.9, "at_the_start": {"neighbours": {"Mo": {"count": 7, "shortest_Å": 2.64, "mean_Å": 2.9}, "N": {"count": 3, "shortest_Å": 2.13, "mean_Å": 2.29}}, "charge_e": 0.23, "volume_Å³": 17.3, "moment_μB": 0.0, "atoms_near": "N 1.35 1.54 -0.57; N -0.45 -2.04 -0.44; N -1.84 1.13 -1.44; Mo -1.33 -1.91 1.26; Mo 2.36 0.96 1.24; Mo 0.06 1.84 -2.17; N 0.73 1.80 2.23; Mo 0.47 -1.89 -2.23; Mo 2.60 0.19 -1.41; Mo -1.94 2.33 0.06; Mo 0.47 2.98 0.47; N -2.54 -0.50 2.01; N -0.17 -1.42 3.05; N 3.35 -0.63 0.25; N -1.62 -1.15 -2.78"}, "host_atoms_displaced_over_1_Å_at_the_start": {}, "rise_in_the_cell's_pressure_on_insertion_GPa": 1.84, "estimated_change_at_a_relaxed_volume_eV": {"solution_energy": -0.06, "barrier": -0.01}, "at_the_top": {"neighbours": {"Mo": {"count": 6, "shortest_Å": 2.59, "mean_Å": 2.83}, "N": {"count": 2, "shortest_Å": 2.05, "mean_Å": 2.28}}, "charge_e": 0.18, "volume_Å³": 16.8, "moment_μB": 0.0, "atoms_near": "N -1.76 -0.64 -0.83; N 2.38 0.81 0.11; Mo 1.97 -0.80 1.48; Mo -2.51 -0.52 0.90; Mo 1.56 1.53 -1.64; N 0.10 2.64 -0.73; Mo 1.19 2.31 1.00; Mo -0.80 -0.59 -2.66; N 0.45 -2.11 1.88; N 2.00 -2.07 -0.29; N 1.28 0.97 2.57; N -1.33 -0.09 2.77; N 0.23 -2.22 -2.40; Mo 2.02 -1.32 -2.24"}, "moving_most_across_the_top": "the guest", "at_the_end": {"neighbours": {"Mo": {"count": 6, "shortest_Å": 2.68, "mean_Å": 2.85}, "N": {"count": 4, "shortest_Å": 2.1, "mean_Å": 2.32}}, "charge_e": 0.36, "volume_Å³": 15.6, "moment_μB": 0.0}, "jump_Å": 2.82, "neighbours_left_behind": 7, "other_atoms_that_moved_over_1_Å": [], "band": [[0.0, 0.0], [0.6, 0.14], [1.3, 0.21], [1.8, 0.21], [2.2, 0.19], [2.5, 0.16], [2.8, 0.15]], "other_bands'_tops_eV": ["0.21", "1.13 (unfinished)", "1.39 (unfinished)", "3.41 (unfinished)"], "moved_with_spin": false, "rise_in_the_cell's_pressure_from_start_to_top_GPa": 0.11}}, {"cell": 2, "solution_energy_eV": {"PBEsol": 1.16, "RPBE": 1.68}, "barrier_eV": {"PBEsol": 1.1, "RPBE": 0.72}, "top_over_the_element_eV": {"PBEsol": 2.26, "RPBE": 2.4}, "end_over_start_eV": {"PBEsol": 0.46, "RPBE": 0.42}, "log10_of_the_hop's_rate_per_s": {"100 °C": {"r²SCAN": -0.4, "PBEsol": -1.9, "RPBE": 3.1, "spread": 5.0}, "400 °C": {"r²SCAN": 5.8, "PBEsol": 4.9, "RPBE": 7.7, "spread": 2.8}}, "host_settled_by_eV": {"r²SCAN": 0.27}, "in_r²SCAN": {"start's_distance_from_the_void_Å": 0.6, "at_the_start": {"neighbours": {"Mo": {"count": 7, "shortest_Å": 2.62, "mean_Å": 2.82}, "N": {"count": 3, "shortest_Å": 2.27, "mean_Å": 2.36}}, "charge_e": 0.09, "volume_Å³": 15.6, "moment_μB": 0.0, "atoms_near": "N 1.20 -1.84 -0.58; N 0.73 -0.86 1.99; N -1.78 1.46 -1.02; Mo -1.84 1.53 1.06; Mo 0.00 1.62 -2.10; Mo 2.43 -0.91 0.79; N -2.62 -0.40 0.98; Mo 0.50 -1.27 -2.50; Mo 1.01 2.66 0.31; Mo -1.33 -1.02 2.34; N -1.22 -1.99 -1.70; N -0.08 2.30 2.02; N 1.73 2.08 -1.53; N -0.91 -2.77 1.30; Mo -2.53 -1.93 -0.27; Mo -0.17 -3.43 -0.53; N 3.50 -0.02 -0.76"}, "host_atoms_displaced_over_1_Å_at_the_start": {"N": 1}, "rise_in_the_cell's_pressure_on_insertion_GPa": 1.36, "estimated_change_at_a_relaxed_volume_eV": {"solution_energy": -0.04, "barrier": -0.23}, "at_the_top": {"neighbours": {"Mo": {"count": 7, "shortest_Å": 2.57, "mean_Å": 2.97}}, "charge_e": -0.19, "volume_Å³": 19.4, "moment_μB": 0.0, "atoms_near": "Mo -1.02 0.67 -2.26; Mo 1.32 -2.06 0.80; Mo -0.23 2.37 1.03; N -2.57 0.31 -0.90; N -0.35 -1.98 1.93; N 2.46 -1.17 -0.73; N 0.10 -2.90 -0.56; N 1.99 -0.46 2.20; Mo -2.76 0.45 1.14; N -1.52 1.52 2.42; Mo 3.17 0.17 0.67; N 0.73 0.84 -3.18; Mo 0.92 1.04 3.07; Mo -0.55 -2.34 -2.45; N 1.32 3.20 -0.05; Mo 1.98 -0.88 -2.82; Mo -2.59 2.40 -0.67"}, "moving_most_across_the_top": "the guest", "at_the_end": {"neighbours": {"Mo": {"count": 7, "shortest_Å": 2.59, "mean_Å": 2.88}, "N": {"count": 1, "shortest_Å": 2.38, "mean_Å": 2.38}}, "charge_e": -0.26, "volume_Å³": 19.2, "moment_μB": 0.0, "cell's_moment_μB": 0.4}, "jump_Å": 2.28, "neighbours_left_behind": 7, "other_atoms_that_moved_over_1_Å": ["N 1.7", "Mo 1.0"], "band": [[0.0, 0.0], [0.1, 0.56], [0.2, 0.24], [0.2, 0.06], [0.5, 0.54], [0.8, 0.83], [1.5, 0.92], [2.2, 0.82], [2.2, 0.85], [2.3, 0.81], [2.3, 0.56]], "other_bands'_tops_eV": ["1.62", "1.89", "2.09 (unfinished)", "2.45 (unfinished)", "3.20 (unfinished)", "3.78 (unfinished)"], "moved_with_spin": false, "rise_in_the_cell's_pressure_from_start_to_top_GPa": 2.51}}, {"cell": 2, "solution_energy_eV": {"r²SCAN": 1.47, "PBEsol": 1.13, "RPBE": 1.75}, "barrier_eV": {"r²SCAN": 2.09, "PBEsol": 2.17, "RPBE": 1.76}, "top_over_the_element_eV": {"r²SCAN": 3.56, "PBEsol": 3.3, "RPBE": 3.51}, "end_over_start_eV": {"r²SCAN": -0.01, "PBEsol": -0.16, "RPBE": -0.07}, "log10_of_the_hop's_rate_per_s": {"100 °C": {"r²SCAN": -15.3, "PBEsol": -16.5, "RPBE": -10.9, "spread": 5.6}, "400 °C": {"r²SCAN": -2.5, "PBEsol": -3.1, "RPBE": -0.1, "spread": 3.0}}, "host_settled_in_another_run_by_eV": {"r²SCAN": 0.24}, "in_r²SCAN": {"start's_distance_from_the_void_Å": 1.2, "at_the_start": {"neighbours": {"Mo": {"count": 6, "shortest_Å": 2.54, "mean_Å": 2.8}, "N": {"count": 2, "shortest_Å": 2.25, "mean_Å": 2.3}}, "charge_e": -0.09, "volume_Å³": 17.6, "moment_μB": 0.0, "cell's_moment_μB": 0.9, "atoms_near": "N -1.73 1.44 0.07; N 0.97 2.12 -0.31; Mo 1.19 -2.18 0.54; Mo -2.23 0.24 1.57; Mo 1.16 -1.53 -2.03; Mo 0.90 1.82 1.93; Mo -2.10 -0.02 -1.87; N 2.65 -0.94 -0.31; N -0.85 1.43 -2.60; Mo -0.78 2.89 -0.87; N -0.08 -3.13 -0.61; N 1.44 -1.38 2.60; N 1.44 0.25 -2.95; N -0.86 1.33 2.90; N 2.74 0.96 1.62; N -2.29 -1.78 1.75; N -3.37 -0.43 -0.17"}, "host_atoms_displaced_over_1_Å_at_the_start": {"Mo": 2, "N": 1}, "rise_in_the_cell's_pressure_on_insertion_GPa": 2.08, "estimated_change_at_a_relaxed_volume_eV": {"solution_energy": -0.04, "barrier": -0.14}, "at_the_top": {"neighbours": {"Mo": {"count": 7, "shortest_Å": 2.47, "mean_Å": 2.86}, "N": {"count": 4, "shortest_Å": 2.11, "mean_Å": 2.34}}, "charge_e": 0.2, "volume_Å³": 15.8, "moment_μB": 0.0, "cell's_moment_μB": 0.5}, "moving_most_across_the_top": "the guest", "at_the_end": {"neighbours": {"Mo": {"count": 8, "shortest_Å": 2.63, "mean_Å": 2.91}, "N": {"count": 3, "shortest_Å": 2.24, "mean_Å": 2.31}}, "charge_e": 0.14, "volume_Å³": 15.2, "moment_μB": 0.0, "cell's_moment_μB": 0.0}, "jump_Å": 5.05, "neighbours_left_behind": 7, "other_atoms_that_moved_over_1_Å": ["N 2.1", "N 1.3", "Mo 1.3"], "band": [[0.0, 0.0], [0.2, 0.74], [0.3, 0.53], [0.2, 0.97], [0.1, 0.67], [1.2, 1.51], [2.2, 1.92], [3.1, 1.42], [4.1, 1.07], [4.8, -0.1], [5.0, -0.16]], "other_bands'_tops_eV": ["3.46 (unfinished)", "3.48 (unfinished)", "3.60 (unfinished)", "3.98 (unfinished)"], "moved_with_spin": false, "rise_in_the_cell's_pressure_from_start_to_top_GPa": 1.66}}, {"cell": 3, "solution_energy_eV": {"r²SCAN": 0.89, "PBEsol": 0.85, "RPBE": 1.3}, "barrier_eV": {"r²SCAN": 2.66, "PBEsol": 2.43, "RPBE": 2.13}, "top_over_the_element_eV": {"r²SCAN": 3.55, "PBEsol": 3.29, "RPBE": 3.43}, "end_over_start_eV": {"r²SCAN": 1.56, "PBEsol": 1.43, "RPBE": 1.35}, "log10_of_the_hop's_rate_per_s": {"100 °C": {"r²SCAN": -23.1, "PBEsol": -20.0, "RPBE": -15.9, "spread": 7.2}, "400 °C": {"r²SCAN": -6.8, "PBEsol": -5.1, "RPBE": -2.8, "spread": 4.0}}, "host_settled_in_another_run_by_eV": {"r²SCAN": 0.31}, "in_r²SCAN": {"start's_distance_from_the_void_Å": 1.7, "at_the_start": {"neighbours": {"Mo": {"count": 8, "shortest_Å": 2.85, "mean_Å": 3.08}, "N": {"count": 2, "shortest_Å": 2.24, "mean_Å": 2.31}}, "charge_e": 0.12, "volume_Å³": 17.8, "moment_μB": 0.0, "atoms_near": "N -1.51 0.07 -1.66; N -1.38 -1.17 1.55; N 1.10 2.53 0.71; Mo 2.50 -1.18 0.70; Mo 1.33 -2.19 -1.33; Mo 2.37 1.57 -0.64; Mo 0.11 0.75 -2.84; N -2.09 1.55 1.61; N 1.58 -0.66 2.56; Mo -3.01 -0.06 0.74; N 0.14 2.54 -1.81; Mo 1.71 1.34 2.27; N 0.61 -1.25 -2.89; N 1.16 -2.97 0.67; N 2.06 0.89 -2.45; Mo 0.28 -2.24 2.51; Mo -1.41 0.18 3.12; N -0.79 -3.05 -1.50; N 3.27 0.70 1.05"}, "host_atoms_displaced_over_1_Å_at_the_start": {"Mo": 2, "N": 3}, "rise_in_the_cell's_pressure_on_insertion_GPa": 1.31, "estimated_change_at_a_relaxed_volume_eV": {"solution_energy": -0.07, "barrier": -0.19}, "at_the_top": {"neighbours": {"Mo": {"count": 6, "shortest_Å": 2.69, "mean_Å": 2.93}, "N": {"count": 2, "shortest_Å": 2.27, "mean_Å": 2.41}}, "charge_e": 0.2, "volume_Å³": 17.0, "moment_μB": 0.0, "cell's_moment_μB": 0.4, "atoms_near": "N -1.11 -1.20 -1.58; N 1.79 1.82 0.06; N 0.80 1.18 -2.21; N -2.34 0.18 1.31; Mo 2.11 0.38 1.63; Mo -2.40 -1.27 -0.08; N -1.05 -2.22 1.22; Mo -0.32 2.24 1.81; Mo 2.63 0.42 -1.27; Mo -1.15 -0.74 2.75; N -1.72 2.52 0.38; N 1.79 -1.67 1.88; N 2.04 -1.33 -1.97; Mo 0.25 -0.62 -3.17; Mo 2.74 -2.16 0.08"}, "moving_most_across_the_top": "N, 2.5 Å from the guest", "at_the_end": {"neighbours": {"Mo": {"count": 8, "shortest_Å": 2.78, "mean_Å": 3.06}, "N": {"count": 3, "shortest_Å": 2.32, "mean_Å": 2.47}}, "charge_e": 0.14, "volume_Å³": 17.4, "moment_μB": 0.0, "cell's_moment_μB": 0.4}, "jump_Å": 2.47, "neighbours_left_behind": 6, "other_atoms_that_moved_over_1_Å": ["N 2.0", "N 2.0", "Mo 1.8", "Mo 1.0"], "band": [[0.0, 0.0], [0.2, 1.37], [0.3, 2.04], [1.2, 2.75], [1.7, 1.82], [2.2, 2.14], [2.2, 1.94], [2.4, 1.3], [2.5, 0.68], [2.5, 0.47], [2.5, 1.53]], "band_ended_unconverged_with_forces_eV_Å": {"at_its_top": 0.014, "largest": 0.194}, "other_bands'_tops_eV": ["2.85", "4.39 (unfinished)"], "moved_with_spin": false, "rise_in_the_cell's_pressure_from_start_to_top_GPa": 1.81}}, {"cell": 3, "solution_energy_eV": {"PBEsol": 2.11, "RPBE": 2.72}, "barrier_eV": {"r²SCAN": 2.14, "PBEsol": 2.59, "RPBE": 1.94}, "top_over_the_element_eV": {"r²SCAN": 4.62, "PBEsol": 4.7, "RPBE": 4.66}, "end_over_start_eV": {"r²SCAN": 0.79, "PBEsol": 1.36, "RPBE": 1.15}, "log10_of_the_hop's_rate_per_s": {"100 °C": {"r²SCAN": -16.0, "PBEsol": -22.1, "RPBE": -13.3, "spread": 8.8}, "400 °C": {"r²SCAN": -2.9, "PBEsol": -6.2, "RPBE": -1.4, "spread": 4.8}}, "host_settled_in_another_run_by_eV": {"r²SCAN": 0.12}, "in_r²SCAN": {"start's_distance_from_the_void_Å": 0.7, "at_the_start": {"neighbours": {"Mo": {"count": 10, "shortest_Å": 2.72, "mean_Å": 3.13}, "N": {"count": 4, "shortest_Å": 2.11, "mean_Å": 2.32}}, "charge_e": 0.49, "volume_Å³": 14.8, "moment_μB": 0.0, "atoms_near": "N 1.49 -1.45 0.37; N -0.66 1.84 -0.94; N -2.10 0.03 1.25; N -0.20 -1.01 -2.32; Mo -0.57 -0.92 2.50; Mo -0.18 0.97 -2.76; Mo 2.70 -0.64 -1.00; N -1.39 -2.55 -0.70; Mo 0.69 -2.64 -1.31; N 2.82 0.92 0.60; N -0.28 2.00 2.28; Mo -2.61 1.59 -0.10; N 1.94 0.69 -2.27; Mo -2.25 -2.09 0.94; Mo 1.65 2.21 1.78; Mo 1.53 2.52 -1.56; Mo -0.49 3.27 0.63; Mo 2.73 -0.54 1.96"}, "host_atoms_displaced_over_1_Å_at_the_start": {"Mo": 1, "N": 1}, "rise_in_the_cell's_pressure_on_insertion_GPa": 1.2, "estimated_change_at_a_relaxed_volume_eV": {"solution_energy": -0.06, "barrier": -0.26}, "at_the_top": {"neighbours": {"Mo": {"count": 4, "shortest_Å": 2.48, "mean_Å": 2.67}, "N": {"count": 3, "shortest_Å": 2.16, "mean_Å": 2.27}}, "charge_e": 0.39, "volume_Å³": 15.9, "moment_μB": 0.0, "atoms_near": "N -1.30 1.72 -0.06; N -0.11 -1.96 1.19; N 2.01 0.89 0.85; Mo -1.98 -1.49 0.15; Mo 0.74 2.38 -0.58; Mo 2.43 -0.94 -0.03; N 2.07 0.01 -1.66; N 0.09 -1.80 -2.16; N -2.36 -0.13 1.69; Mo 0.10 -2.97 -0.62; N -3.23 -0.45 -1.14; Mo -3.34 1.13 0.32; Mo -1.52 -1.73 2.71"}, "moving_most_across_the_top": "the guest", "at_the_end": {"neighbours": {"Mo": {"count": 8, "shortest_Å": 2.71, "mean_Å": 3.06}, "N": {"count": 4, "shortest_Å": 2.17, "mean_Å": 2.27}}, "charge_e": 0.57, "volume_Å³": 14.2, "moment_μB": 0.0}, "jump_Å": 4.83, "neighbours_left_behind": 12, "other_atoms_that_moved_over_1_Å": ["N 1.1"], "band": [[0.0, 0.0], [0.5, 0.19], [0.8, 0.22], [1.2, 0.1], [2.6, 2.22], [3.6, 1.72], [4.3, 1.26], [4.6, 0.92], [4.8, 0.94], [4.8, 1.0], [4.8, 0.82]], "other_bands'_tops_eV": ["3.13 (unfinished)", "3.18 (unfinished)"], "proposed_paths_that_gave_no_band": 2, "moved_with_spin": false, "rise_in_the_cell's_pressure_from_start_to_top_GPa": 2.44}}], "run_times": ["a search for paths on the learned potential PET-MAD-S 1.6 (113 atoms): 4,248 s on 16 vCPUs (AMD EPYC).", "r²SCAN relaxations and elastic bands in our DFT code, for a guest in a void, 11 runs (113 atoms): 31 to 90 s each on one H200.", "searches for saddles and their ends with a learned potential, and not DFT, 11 runs (113 atoms): 26 to 129 s each on one shared H100.", "a search for paths on the learned potential PET-MAD-S 1.6, 7 runs (113 atoms): 1,069 to 4,172 s each on 4 vCPUs (AMD EPYC, AMD EPYC 9755, Intel Xeon).", "r²SCAN relaxations and elastic bands in our DFT code, for a guest in a void, 16 runs (113 atoms): 21 to 269 s each on one H100.", "r²SCAN relaxations and elastic bands in our DFT code, for a guest in a void (113 atoms): 911 s on 16 vCPUs (Intel Xeon).", "searches for lower electronic states, and single points in r²SCAN, PBEsol and RPBE, in our DFT code, 8 runs (112 to 113 atoms): 34 to 136 s each on one H100.", "r²SCAN relaxation of an element's crystal in our DFT code (1 atoms): 8 s on 8 vCPUs (AMD EPYC).", "PBEsol relaxation of an element's crystal in our DFT code (1 atoms): 6 s on 8 vCPUs (AMD EPYC).", "RPBE relaxation of an element's crystal in our DFT code (1 atoms): 7 s on 8 vCPUs (AMD EPYC).", "searches for lower electronic states, and single points in r²SCAN, PBEsol and RPBE, in our DFT code, 2 runs (112 atoms): 28 to 36 s each on one H200."]}